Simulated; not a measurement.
{"formula": "Li2In5", "space_group": "P4/mbm", "property": "orbital make-up of the electronic states", "method": {"name": "r²SCAN, with Löwdin's projections of the states", "program": "our DFT code", "known_error": "In our tests on 61 crystals, our DFT code and VASP agreed within 0.05 eV on a centre and 1 point on a share nine times in ten, but another choice of orbitals often changes a share by 10 to 60% of itself, and typically moves a centre by 0.1 eV, or by 0.3 for an early metal's d and 0.7 for a metal's p."}, "notes": ["Our DFT code projects the states on free atoms' orbitals, made orthogonal by Löwdin's method, and our own script averages over energy, so counts and shares are approximate.", "A shell's centre is the mean energy of the middle 80% of its filled states, over all its element's atoms, and its marks are the means around their 10% and 90% points. Its count includes its share of the bonds, so a formally empty shell has one too.", "Energies are from the Fermi level, and states are counted down to −17 eV. A shell may have gaps between its marks, so its centre is a mean and needn't be a level. Weight in a distant band can pull a mark far out, and the centre too.", "Densities of states are of both spins, and are converged to about 5%, except beside narrow peaks and in dips. Those at the Fermi level are averaged over about 0.1 eV, so beside a steep edge they take in its tail.", "The rest of the states lies in shells that aren't named, such as most elements' outer s, or in no orbital, as between the atoms. Most metals' empty p shells aren't projected on, so their neighbours' counts and shares take in part of that weight.", "These states are calculated without spin–orbit coupling, which would split In 5p."], "structure": {"cell": {"a": 10.101, "c": 3.134}, "sites": [["Li", "4g", 0.1808, 0.6808, 0], ["In", "2c", 0, 0.5, 0.5], ["In", "8j", 0.0601, 0.2037, 0.5]], "relaxed_in": "r²SCAN", "starting_structure": "a calculated one from the Alexandria database"}, "values": {"filled_shells": {"In 5s": {"electrons_per_atom": 1.2, "centre_eV": -5.24, "lower_mark_eV": -8.3, "upper_mark_eV": -1.5}, "In 5p": {"electrons_per_atom": 2.1, "centre_eV": -2.91, "lower_mark_eV": -7.0, "upper_mark_eV": -0.5}}, "states_at_the_fermi_level_per_eV_per_atom": 0.36, "mean_states_per_eV_per_atom_in_ranges_from_the_fermi_level": {"−1.5 to 0 eV": 0.38, "−0.3 to 0 eV": 0.38, "0 to 0.3 eV": 0.4, "0 to 1.5 eV": 0.38}, "shares_at_the_fermi_level_percent": {"In 5p": 79, "In 5s": 16, "the rest": 5}, "states_at_the_fermi_level_per_eV_per_atom_of_its_element": {"In 5s": 0.082, "In 5p": 0.4}}, "ground_state": {"method": "r²SCAN", "program": "our DFT code", "energy_above_hull_meV_per_atom": 24, "magnetic_order": "none"}, "notes_on_the_results": {"notes": ["Within 1.5 eV of the Fermi level the density of states, per eV and atom and averaged over about 0.1 eV, is highest (0.43) at +0.40 eV. Within 1.5 eV of the Fermi level it is lowest (0.31) at +1.45 eV."]}, "run_times": {"this_property": ["Our DFT code, r²SCAN single point with density of states (14 atoms, 176 k-points, 1,029-point k-mesh for the density of states): 38 s on 16 vCPUs (Intel Xeon)."]}}